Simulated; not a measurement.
{"formula": "BaMg2Ti2O7", "space_group": "Imm2", "property": "surface energy and band edges", "of": {"face": "(1 1 0)", "terminations": ["half a plane of Ba, with O at 0.47 Å beneath it as cut", "half a plane of Ba, with O at 0.47 Å beneath it as cut"]}, "method": {"name": "r²SCAN on a slab, with HSE06 for the band edges that are marked so", "program": "dft", "known_error": "In our tests on ten faces, ionisation energies were on average 0.4 eV off in HSE06 and 0.8 in r²SCAN, and up to 1.1 and 1.7 too low (MgO), and seven faces' affinities 0.3 and 0.4 eV off on average, and up to 0.9 and 1.2; the surface energy is untested."}, "notes": ["The band edges are the crystal's own, and leave out the face's states in the gap, which either side may hold.", "The cut leaves half of one plane on each side, and a face that ends in a whole plane can have very different values.", "The cut breaks 16.9 Ba–O (2.79 to 2.97 Å), 5.6 Mg–O (2.02 Å) and 5.6 Ti–O (2.01 Å) bonds per nm², for the two new faces together.", "The slab's two sides end in the same planes, but their atoms may lie differently, so its energy and stress are their means, and any pair of numbers has one for each.", "The slab is bare and stoichiometric. A learned potential (PET-OMat) chose its cut and starting positions, from which r²SCAN relaxed it, with its middle held. A reconstruction may have been missed.", "The remaining notes are on the crystal's structure and ground state.", "The gap in r²SCAN is typically 20 to 30% too narrow, by our tests."], "values": {"mean_surface_energy_J_per_m2": 1.0, "ionisation_energy_eV": [4.51, 4.49], "electron_affinity_eV": [1.82, 1.81], "ionisation_energy_hse06_eV": [5.21, 5.2], "electron_affinity_hse06_eV": [1.37, 1.36], "filled_surface_states_above_valence_top_eV": 0.12, "mean_tensile_surface_stress_averaged_over_directions_N_per_m": 2.4, "outer_atoms_move_out_from_slab_middle_A": [{"Ba": -0.03}, {"Ba": -0.03}]}, "structure": {"cell": {"a": 3.991, "b": 16.661, "c": 4.143}, "sites": [["Ba", "2a", 0, 0, 0], ["Mg", "4d", 0, 0.25, 0.4732], ["Ti", "4d", 0, 0.3839, 0.0185], ["O", "2b", 0, 0.5, 0.9703], ["O", "4d", 0, 0.1206, 0.473], ["O", "4d", 0, 0.2671, 0.9686], ["O", "4d", 0, 0.3793, 0.4537]], "relaxed_in": "r²SCAN", "starting_structure": "a calculated one from the Alexandria database", "slab": {"atoms": 120, "thickness_A": 19.4, "surface_cell": {"a": 8.29, "b": 8.81, "gamma": 103.6}}}, "ground_state": {"method": "r²SCAN", "program": "dft", "energy_above_hull_meV_per_atom": 28, "magnetic_order": "none"}, "notes_on_the_results": {"notes": ["Another cut of this face gives 1.05 J/m², as the mean of its two sides."]}, "run_times": {"this_property": ["The learned potential PET-OMat, first guess at the structure, which DFT may not use (12 atoms): 13 s on 4 vCPUs (AMD EPYC).", "The learned potential PET-OMat, screening and relaxations of candidate slabs, 4 runs (at most 128 atoms): from 79 s (1 face) to 9.5 min (14 faces) on 16 vCPUs, summing to 14 min.", "r²SCAN relaxation in a fixed cell, 12 runs (cell with vacuum): from 10 s (24 atoms, 20 k-points, 6 steps) to 66 s (72 atoms, 4 k-points, 6 steps) on 16 vCPUs, summing to 6.0 min.", "r²SCAN single point, 17 runs (cell with vacuum): from 11 s (36 atoms, 30 k-points) to 2.9 min (120 atoms, 9 k-points) on 16 vCPUs, summing to 14 min.", "r²SCAN single point, 11 runs: from 9 s (24 atoms, 12 k-points, cell with vacuum) to 66 s (48 atoms, 8 k-points, cell with vacuum) on 4 vCPUs, summing to 6.3 min.", "r²SCAN single point with band energies, 6 runs (cell with vacuum): from 30 s (36 atoms, 30 k-points, bands at 39 k-points) to 6.6 min (120 atoms, 9 k-points, bands at 20 k-points) on 16 vCPUs, summing to 17 min.", "r²SCAN single point with band energies (12 atoms, 64 k-points, bands at 1 k-point): 12 s on 4 vCPUs (Intel Xeon).", "HSE06 single point with band energies (12 atoms, 64 k-points, bands at 2 k-points): 11 s on 16 vCPUs (AMD EPYC).", "HSE06 single point, 6 runs (cell with vacuum): from 16 s (24 atoms, 12 k-points) to 3.5 min (72 atoms, 4 k-points) on 16 vCPUs, summing to 8.6 min.", "Together these used 16 vCPU-hours.", "These runs were for 7 cuts of its faces together."]}}